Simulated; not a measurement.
{"formula": "TaNb2Tc3", "space_group": "P4/mmm", "property": "optical response and colour of a metal", "method": {"name": "r²SCAN", "program": "dft", "known_error": "In our tests on 21 metals, its reflectance near 633 nm missed the measured one by 4 percentage points in the median, but by 19 to 28 in copper, TiN and AuAl₂, and in an earlier test by 38 in VN."}, "notes": ["The spectrum is that of independent particles, without local fields or spin–orbit coupling. The free electrons' damping isn't calculated, but taken as 0.1 eV. The transitions between bands are smeared by 0.1 eV, and their lifetimes, which would smooth peaks and dips, are left out.", "A reflectance is a flat surface's at normal incidence, and the colour is that of its mirror reflection in daylight. They and ε are means over polarisations. The film is free-standing and has that mean ε, and the sunlight is AM1.5G. The sphere is far smaller than the wavelength, and a value for a range is a mean over photon energy. The dip is the lowest clear local minimum from 390 to 750 nm, and its place is only rough.", "The lowest plasmon is taken as the first energy at which ε₁ rises through zero with an ε₂ under 2, or under 5 if that zero is sharp. The strongest peak of energy loss can lie far higher. Over 8 eV ε₁ often grazes zero, so the plasmon can be many eV wide, and another zero could have counted. Its energy hasn't been tested against measurement."], "structure": {"cell": {"a": 3.174, "c": 9.52}, "sites": [["Ta", "1a", 0, 0, 0], ["Nb", "2g", 0, 0, 0.3334], ["Tc", "1d", 0.5, 0.5, 0.5], ["Tc", "2h", 0.5, 0.5, 0.1663]], "relaxed_in": "r²SCAN", "starting_structure": "a calculated one from the Open Quantum Materials Database"}, "values": {"unscreened_plasma_energy_of_free_electrons_eV": 5.62, "least_unscreened_plasma_energy_over_polarisations_eV": 5.39, "polarisation_of_plasmon_and_onset": "none, as they are those of the mean ε", "lowest_plasmon_eV": 10.94, "interband_onset_eV": null, "reflectance_percent": {"450 nm": 57, "550 nm": 63, "633 nm": 66, "650 nm": 66}, "permittivity_at_633_nm": {"ε1": 8.9, "ε2": 55}, "dip_in_reflectance": {"wavelength_nm": 430, "reflectance_percent": 57}, "interband_ε2": {"0.5 eV": 19, "0.75 eV": 15, "1 eV": 12, "1.25 eV": 14, "1.5 eV": 24, "2 eV": 51, "3 eV": 29, "5 eV": 20}, "colour_CIELAB": {"L*": 83, "a*": 2, "b*": 5, "C*": 5}, "sunlight_absorbed_by_an_opaque_piece_percent": 40, "daylight_through_a_10_nm_film_percent": 10, "width_of_hyperbolic_range_eV": 0.0, "absorption_of_a_small_sphere_in_water_um2_per_um3": {"400 to 700 nm": 7.4, "700 to 1350 nm": 2.9}, "mean_interband_ε2_from_800_to_2500_nm": 16}, "ground_state": {"method": "r²SCAN", "program": "dft", "energy_above_hull_meV_per_atom": 1, "magnetic_order": "none"}, "notes_on_the_results": {"notes": ["The free electrons' plasma energy is 5.62 eV (5.7 across c and 5.4 along c). The mean ε₁ first rises through zero at 0.94 eV, but with an ε₂ of 15 that is too damped to count as a plasmon. The lowest zero that is sharp, or has little loss, is the plasmon at 10.94 eV.", "Up to 8 eV, the mean ε₂ of the transitions between bands has a local peak of 58 at 1.9 eV. It is already over 1 at 0.3 eV, the lowest energy that is looked at, so no onset is given. A clear window, in which it stays under 1 just above the plasmon, is looked for only where the plasmon lies under 5 eV.", "Between 0.5 and 5 eV, a small sphere of it in water absorbs with its most prominent peak at 0.93 eV, where its cross-section for each volume is 6.3 μm² per μm³ and ε is −0.99 + 15i for the polarisation that absorbs most. By 5 eV that cross-section has risen further, to 26. The sphere's plasmon needs ε₁ near −3.5 and a small ε₂."]}, "run_times": {"this_property": ["r²SCAN single point with independent-particle optics (6 atoms, 588 k-points, 147-point k-mesh for the optics, 104 bands, k·p interpolation between the k-points): 1.7 min on 4 vCPUs (Intel Xeon)."]}}